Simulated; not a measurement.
{"formula": "Mg4NiAu2", "space_group": "R-3m", "property": "electric field gradients and quadrupole couplings", "method": {"name": "r²SCAN", "program": "our DFT code", "known_error": "These runs use's own PAW data, which differ from the ground state's."}, "notes": ["The gradients are for atoms at rest. Vzz is the tensor's principal value of largest size. A coupling is the size of eQVzz/h, for the isotope's tabulated quadrupole moment Q (Stone, IAEA, INDC(NDS)-0833, 2021). A site's number counts its element's sites in the structure's order.", "Spin–orbit coupling is left out, which can move the gradients at and beside Au. In our tests it moved some heavy elements' by next to nothing, and Bi's in Bi₂Se₃ by over half."], "caution": "Some of these results are doubtful; see the notes after them.", "values": {"sites": {"Mg1": {"Vzz_1e21_V_per_m2": -1.37, "asymmetry": 0.0, "isotope": "25Mg", "quadrupole_coupling_size_MHz": 6.58, "highest_NQR_line_MHz": 1.97}, "Mg2": {"Vzz_1e21_V_per_m2": 1.31, "asymmetry": 0.0, "isotope": "25Mg", "quadrupole_coupling_size_MHz": 6.3, "highest_NQR_line_MHz": 1.89}, "Ni": {"Vzz_1e21_V_per_m2": 0.34, "asymmetry": 0.0, "isotope": "61Ni", "quadrupole_coupling_size_MHz": 1.34, "highest_NQR_line_MHz": 0.668}, "Au": {"Vzz_1e21_V_per_m2": -2.69, "asymmetry": 0.0, "Vzz_axis": "along c (towards a neighbouring Mg)", "isotope": "197Au", "quadrupole_coupling_size_MHz": 35.5, "highest_NQR_line_MHz": 17.8}}}, "structure": {"cell": {"a": 4.473, "c": 21.796}, "sites": [["Mg", "6c", 0, 0, 0.1262], ["Mg", "6c", 0, 0, 0.3767], ["Ni", "3a", 0, 0, 0], ["Au", "6c", 0, 0, 0.2533]], "relaxed_in": "r²SCAN", "starting_structure": "a calculated one from the Alexandria database"}, "ground_state": {"method": "r²SCAN", "program": "our DFT code", "energy_above_hull_meV_per_atom": 31, "magnetic_order": "none"}, "notes_on_the_results": {"notes": ["By Löwdin's projections in our DFT code, Au's d orbitals hold 9.83 electrons, and dxy + dx²−y² − (dxz + dyz)/2 − dz² is 0.00, with z along the axis of Vzz. These counts move charge from anions to cations, so they compare only between sites with like neighbours, and to about 0.03 electron. A positive imbalance makes Vzz more positive, but uneven p orbitals, which aren't counted, often outweigh it.", "The gradient at Au is less sure than the known error says. Those of linear gold(I) were 11 to 38% too small, and those of square-planar gold(III) up to 1.9 mm/s off, most of all where the measured one is near zero.", "The gradient at Ni is less sure than the known error says. In our repeats of gradients over 0.3 × 10²¹ V/m² that passed our other checks, our DFT code's and VASP's sizes differed by over a quarter at 17 of 48 sites of Ni, against 4% of the sites of most other elements.", "At Mg1, Mg2 and Ni, a coarser mesh of k-points may change the gradient by up to a quarter, or by 0.04 × 10²¹ V/m² where it is small."]}, "run_times": {"this_property": ["Our DFT code, r²SCAN single point with electric field gradients (7 atoms, 2,916 k-points): 39 s on 4 vCPUs (Intel Xeon).", "Our DFT code, r²SCAN single point with electric field gradients on a coarser k-mesh as a check (7 atoms, 1,372 k-points): 50 s on 4 vCPUs (Intel Xeon).", "Our DFT code, r²SCAN single point (7 atoms, 864 k-points): 21 s on 4 vCPUs (AMD EPYC).", "Together these used 7.3 vCPU-minutes."]}}